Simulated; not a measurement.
{"series": "A molecule breaks one of a surface atom's bonds (the etchant: HF; the surface: α-quartz SiO₂(0001) with 9.7 geminal silanols per nm²; the site: 1; the bond: to OH; the atom's end groups: (OH)₂; the atom's bonds to the solid: 2)", "what_changes": "the proton's relay", "about": "These values are gathered from the members' own records, and the series may have further members that aren't given here. A pair of members is compared in the methods that have both. The methods disagree on it if two put it in opposite orders, each by more than any stated margin, and it's otherwise too close to tell if one is within that margin. Signs are counted likewise. A percentage is null where the mean size is within the margin. Agreement between methods doesn't show that they're right.", "quantities": [{"quantity": "the barrier from the lowest earlier minimum on the surface to the saddle, in eV", "methods_and_checks": ["Plane-wave PAW DFT on slabs in the DFT code, with no zero-point terms. A learned potential proposed the structures, r²SCAN+rVV10 converged them, and any other method is a single point on those. Where 17 saddles from the same search were set against experiments, mostly for small molecules on silicon and metals, r²SCAN+rVV10's energy from the gas was off by 0.38 eV on average (70% of their mean size), and too low in 16. Against seven measured activation energies of eliminations from silanes, halodisilanes and germanes in the gas, r²SCAN+rVV10 with zero-point terms was off by 0.18 eV on average (8%), and missed our mark on the changes between like reactions (0.28 eV off, or about 100% of their mean size). On those molecules ωB97M-V (7%) and CCSD(T) (5%) met our marks. The highest step of one atom's removal didn't predict the measured activation energies of eight whole etches of Si and SiO₂, and missed our mark. Three of those, all by halogens or their atoms, had a stage for which no path to a stable product was found, and the other five were off by 0.8 eV on average (about 80%). RPBE has no dispersion term, so can put a state that dispersion binds, as it does a large adsorbed molecule, far too high. The methods' agreement is therefore also counted without it. A value “on a cluster” is a hybrid's on the slab, corrected to the named method on a cluster that is cut from it, and so isn't independent of that hybrid's."], "members": [{"member": "HF", "r²SCAN+rVV10": 0.79, "CCSD(T) on a cluster": 0.97, "HSE06-D3(BJ)": 0.99, "rev-vdW-DF2": 0.86, "RPBE": 1.06, "ωB97M-V": 0.82}, {"member": "H₂O", "r²SCAN+rVV10": 0.68, "CCSD(T) on a cluster": 0.88, "HSE06-D3(BJ)": 0.81, "rev-vdW-DF2": 0.8, "RPBE": 1.14, "ωB97M-V": 0.78}, {"member": "MeOH", "r²SCAN+rVV10": 0.64, "CCSD(T) on a cluster": 0.69, "HSE06-D3(BJ)": 0.8, "rev-vdW-DF2": 0.72, "RPBE": 1.08, "ωB97M-V": 0.62}, {"member": "NH₃", "note": "Only a later part of the step has a saddle. In its adsorbed complex a proton is shared or has passed to a base."}, {"member": "a group of the surface", "note": "Its own record lists a doubt.", "r²SCAN+rVV10": 1.24, "CCSD(T) on a cluster": 1.45, "HSE06-D3(BJ)": 1.38, "rev-vdW-DF2": 1.25, "RPBE": 1.45, "ωB97M-V": 1.31}, {"member": "none", "r²SCAN+rVV10": 1.04, "CCSD(T) on a cluster": 1.25, "HSE06-D3(BJ)": 1.14, "rev-vdW-DF2": 1.02, "RPBE": 1.21, "ωB97M-V": 1.12}], "agreement": {"margin": 0.03, "all methods but CCSD(T) on a cluster and RPBE": {"on_each_member's_sign": {"agree": 5, "disagree": 0}, "on_each_pair's_order": {"agree": 9, "disagree": 0, "too_close_to_tell": 1}}, "all methods": {"on_each_member's_sign": {"agree": 5, "disagree": 0}, "on_each_pair's_order": {"agree": 7, "disagree": 1, "too_close_to_tell": 2}}, "HSE06-D3(BJ) against r²SCAN+rVV10": {"on_each_member's_sign": {"agree": 5, "disagree": 0}, "on_each_pair's_order": {"agree": 9, "disagree": 0, "too_close_to_tell": 1}, "mean_difference": 0.146, "mean_absolute_difference_as_percent_of_the_mean_size": 16.6, "mean_absolute_difference_in_changes_between_members_as_percent_of_their_mean_size": 14.7}, "rev-vdW-DF2 against r²SCAN+rVV10": {"on_each_member's_sign": {"agree": 5, "disagree": 0}, "on_each_pair's_order": {"agree": 10, "disagree": 0}, "mean_difference": 0.052, "mean_absolute_difference_as_percent_of_the_mean_size": 6.8, "mean_absolute_difference_in_changes_between_members_as_percent_of_their_mean_size": 22.4}, "ωB97M-V against r²SCAN+rVV10": {"on_each_member's_sign": {"agree": 5, "disagree": 0}, "on_each_pair's_order": {"agree": 10, "disagree": 0}, "mean_difference": 0.052, "mean_absolute_difference_as_percent_of_the_mean_size": 6.8, "mean_absolute_difference_in_changes_between_members_as_percent_of_their_mean_size": 18.6}, "CCSD(T) on a cluster against r²SCAN+rVV10": {"on_each_member's_sign": {"agree": 5, "disagree": 0}, "on_each_pair's_order": {"agree": 10, "disagree": 0}, "mean_difference": 0.17, "mean_absolute_difference_as_percent_of_the_mean_size": 19.4, "mean_absolute_difference_in_changes_between_members_as_percent_of_their_mean_size": 22.4}, "RPBE against r²SCAN+rVV10": {"on_each_member's_sign": {"agree": 5, "disagree": 0}, "on_each_pair's_order": {"agree": 8, "disagree": 1, "too_close_to_tell": 1}, "mean_difference": 0.31, "mean_absolute_difference_as_percent_of_the_mean_size": 35.3, "mean_absolute_difference_in_changes_between_members_as_percent_of_their_mean_size": 51.9}}}, {"quantity": "the largest rise on the whole way from the reactants to the products, any desorption included, in eV", "methods_and_checks": ["Plane-wave PAW DFT on slabs in the DFT code, with no zero-point terms. A learned potential proposed the structures, r²SCAN+rVV10 converged them, and any other method is a single point on those. Where 17 saddles from the same search were set against experiments, mostly for small molecules on silicon and metals, r²SCAN+rVV10's energy from the gas was off by 0.38 eV on average (70% of their mean size), and too low in 16. Against seven measured activation energies of eliminations from silanes, halodisilanes and germanes in the gas, r²SCAN+rVV10 with zero-point terms was off by 0.18 eV on average (8%), and missed our mark on the changes between like reactions (0.28 eV off, or about 100% of their mean size). On those molecules ωB97M-V (7%) and CCSD(T) (5%) met our marks. The highest step of one atom's removal didn't predict the measured activation energies of eight whole etches of Si and SiO₂, and missed our mark. Three of those, all by halogens or their atoms, had a stage for which no path to a stable product was found, and the other five were off by 0.8 eV on average (about 80%). RPBE has no dispersion term, so can put a state that dispersion binds, as it does a large adsorbed molecule, far too high. The methods' agreement is therefore also counted without it. A value “on a cluster” is a hybrid's on the slab, corrected to the named method on a cluster that is cut from it, and so isn't independent of that hybrid's."], "members": [{"member": "HF", "note": "It includes the relay's own desorption.", "r²SCAN+rVV10": 1.22, "CCSD(T) on a cluster": 1.03, "HSE06-D3(BJ)": 1.14, "rev-vdW-DF2": 1.15, "RPBE": 1.06, "ωB97M-V": 1.06}, {"member": "H₂O", "note": "It includes the relay's own desorption.", "r²SCAN+rVV10": 1.2, "CCSD(T) on a cluster": 1.04, "HSE06-D3(BJ)": 1.09, "rev-vdW-DF2": 1.06, "RPBE": 1.14, "ωB97M-V": 1.05}, {"member": "MeOH", "note": "It includes the relay's own desorption.", "r²SCAN+rVV10": 1.19, "CCSD(T) on a cluster": 0.94, "HSE06-D3(BJ)": 1.13, "rev-vdW-DF2": 1.14, "RPBE": 1.08, "ωB97M-V": 0.98}, {"member": "NH₃", "note": "Only a later part of the step has a saddle. In its adsorbed complex a proton is shared or has passed to a base."}, {"member": "a group of the surface", "note": "Its own record lists a doubt.", "r²SCAN+rVV10": 1.24, "CCSD(T) on a cluster": 1.45, "HSE06-D3(BJ)": 1.38, "rev-vdW-DF2": 1.25, "RPBE": 1.45, "ωB97M-V": 1.31}, {"member": "none", "r²SCAN+rVV10": 1.04, "CCSD(T) on a cluster": 1.25, "HSE06-D3(BJ)": 1.14, "rev-vdW-DF2": 1.02, "RPBE": 1.21, "ωB97M-V": 1.12}], "agreement": {"margin": 0.03, "all methods but CCSD(T) on a cluster and RPBE": {"on_each_member's_sign": {"agree": 5, "disagree": 0}, "on_each_pair's_order": {"agree": 3, "disagree": 4, "too_close_to_tell": 3}}, "all methods": {"on_each_member's_sign": {"agree": 5, "disagree": 0}, "on_each_pair's_order": {"agree": 3, "disagree": 5, "too_close_to_tell": 2}}, "HSE06-D3(BJ) against r²SCAN+rVV10": {"on_each_member's_sign": {"agree": 5, "disagree": 0}, "on_each_pair's_order": {"agree": 3, "disagree": 1, "too_close_to_tell": 6}, "mean_difference": -0.002, "mean_absolute_difference_as_percent_of_the_mean_size": 8.3, "mean_absolute_difference_in_changes_between_members_as_percent_of_their_mean_size": 158.1}, "rev-vdW-DF2 against r²SCAN+rVV10": {"on_each_member's_sign": {"agree": 5, "disagree": 0}, "on_each_pair's_order": {"agree": 6, "disagree": 0, "too_close_to_tell": 4}, "mean_difference": -0.054, "mean_absolute_difference_as_percent_of_the_mean_size": 4.9, "mean_absolute_difference_in_changes_between_members_as_percent_of_their_mean_size": 81.4}, "ωB97M-V against r²SCAN+rVV10": {"on_each_member's_sign": {"agree": 5, "disagree": 0}, "on_each_pair's_order": {"agree": 3, "disagree": 3, "too_close_to_tell": 4}, "mean_difference": -0.074, "mean_absolute_difference_as_percent_of_the_mean_size": 11.4, "mean_absolute_difference_in_changes_between_members_as_percent_of_their_mean_size": 188.4}, "CCSD(T) on a cluster against r²SCAN+rVV10": {"on_each_member's_sign": {"agree": 5, "disagree": 0}, "on_each_pair's_order": {"agree": 3, "disagree": 3, "too_close_to_tell": 4}, "mean_difference": -0.036, "mean_absolute_difference_as_percent_of_the_mean_size": 17.3, "mean_absolute_difference_in_changes_between_members_as_percent_of_their_mean_size": 307.0}, "RPBE against r²SCAN+rVV10": {"on_each_member's_sign": {"agree": 5, "disagree": 0}, "on_each_pair's_order": {"agree": 3, "disagree": 3, "too_close_to_tell": 4}, "mean_difference": 0.01, "mean_absolute_difference_as_percent_of_the_mean_size": 12.1, "mean_absolute_difference_in_changes_between_members_as_percent_of_their_mean_size": 237.2}}}, {"quantity": "the saddle's energy from the gas, in eV", "methods_and_checks": ["Plane-wave PAW DFT on slabs in the DFT code, with no zero-point terms. A learned potential proposed the structures, r²SCAN+rVV10 converged them, and any other method is a single point on those. Where 17 saddles from the same search were set against experiments, mostly for small molecules on silicon and metals, r²SCAN+rVV10's energy from the gas was off by 0.38 eV on average (70% of their mean size), and too low in 16. Against seven measured activation energies of eliminations from silanes, halodisilanes and germanes in the gas, r²SCAN+rVV10 with zero-point terms was off by 0.18 eV on average (8%), and missed our mark on the changes between like reactions (0.28 eV off, or about 100% of their mean size). On those molecules ωB97M-V (7%) and CCSD(T) (5%) met our marks. The highest step of one atom's removal didn't predict the measured activation energies of eight whole etches of Si and SiO₂, and missed our mark. Three of those, all by halogens or their atoms, had a stage for which no path to a stable product was found, and the other five were off by 0.8 eV on average (about 80%). RPBE has no dispersion term, so can put a state that dispersion binds, as it does a large adsorbed molecule, far too high. The methods' agreement is therefore also counted without it. A value “on a cluster” is a hybrid's on the slab, corrected to the named method on a cluster that is cut from it, and so isn't independent of that hybrid's."], "members": [{"member": "HF", "r²SCAN+rVV10": -0.38, "CCSD(T) on a cluster": 0.07, "HSE06-D3(BJ)": -0.12, "rev-vdW-DF2": -0.24, "RPBE": 0.46, "ωB97M-V": -0.1}, {"member": "H₂O", "r²SCAN+rVV10": -0.4, "CCSD(T) on a cluster": -0.01, "HSE06-D3(BJ)": -0.2, "rev-vdW-DF2": -0.21, "RPBE": 0.56, "ωB97M-V": -0.14}, {"member": "MeOH", "r²SCAN+rVV10": -0.56, "CCSD(T) on a cluster": -0.26, "HSE06-D3(BJ)": -0.3, "rev-vdW-DF2": -0.4, "RPBE": 0.59, "ωB97M-V": -0.36}, {"member": "NH₃", "note": "Only a later part of the step has a saddle. In its adsorbed complex a proton is shared or has passed to a base."}, {"member": "a group of the surface", "note": "Its own record lists a doubt.", "r²SCAN+rVV10": 0.66, "CCSD(T) on a cluster": 1.0, "HSE06-D3(BJ)": 0.83, "rev-vdW-DF2": 0.71, "RPBE": 1.16, "ωB97M-V": 0.85}, {"member": "none", "r²SCAN+rVV10": 0.46, "CCSD(T) on a cluster": 0.8, "HSE06-D3(BJ)": 0.59, "rev-vdW-DF2": 0.48, "RPBE": 0.92, "ωB97M-V": 0.66}], "agreement": {"margin": 0.03, "all methods but CCSD(T) on a cluster and RPBE": {"on_each_member's_sign": {"agree": 5, "disagree": 0}, "on_each_pair's_order": {"agree": 9, "disagree": 0, "too_close_to_tell": 1}}, "all methods": {"on_each_member's_sign": {"agree": 2, "disagree": 3}, "on_each_pair's_order": {"agree": 7, "disagree": 2, "too_close_to_tell": 1}}, "HSE06-D3(BJ) against r²SCAN+rVV10": {"on_each_member's_sign": {"agree": 5, "disagree": 0}, "on_each_pair's_order": {"agree": 9, "disagree": 0, "too_close_to_tell": 1}, "mean_difference": 0.204, "mean_absolute_difference_as_percent_of_the_mean_size": 41.5, "mean_absolute_difference_in_changes_between_members_as_percent_of_their_mean_size": 10.6}, "rev-vdW-DF2 against r²SCAN+rVV10": {"on_each_member's_sign": {"agree": 5, "disagree": 0}, "on_each_pair's_order": {"agree": 9, "disagree": 0, "too_close_to_tell": 1}, "mean_difference": 0.112, "mean_absolute_difference_as_percent_of_the_mean_size": 22.8, "mean_absolute_difference_in_changes_between_members_as_percent_of_their_mean_size": 13.6}, "ωB97M-V against r²SCAN+rVV10": {"on_each_member's_sign": {"agree": 5, "disagree": 0}, "on_each_pair's_order": {"agree": 9, "disagree": 0, "too_close_to_tell": 1}, "mean_difference": 0.226, "mean_absolute_difference_as_percent_of_the_mean_size": 45.9, "mean_absolute_difference_in_changes_between_members_as_percent_of_their_mean_size": 7.3}, "CCSD(T) on a cluster against r²SCAN+rVV10": {"on_each_member's_sign": {"agree": 3, "disagree": 1, "too_close_to_tell": 1}, "on_each_pair's_order": {"agree": 9, "disagree": 0, "too_close_to_tell": 1}, "mean_difference": 0.364, "mean_absolute_difference_as_percent_of_the_mean_size": 74.0, "mean_absolute_difference_in_changes_between_members_as_percent_of_their_mean_size": 10.6}, "RPBE against r²SCAN+rVV10": {"on_each_member's_sign": {"agree": 2, "disagree": 3}, "on_each_pair's_order": {"agree": 7, "disagree": 1, "too_close_to_tell": 2}, "mean_difference": 0.782, "mean_absolute_difference_as_percent_of_the_mean_size": 158.9, "mean_absolute_difference_in_changes_between_members_as_percent_of_their_mean_size": 55.8}}}, {"quantity": "the adsorption energy, in eV", "methods_and_checks": ["Plane-wave PAW DFT on slabs in the DFT code, with no zero-point terms. A learned potential proposed the structures, r²SCAN+rVV10 converged them, and any other method is a single point on those. Where 17 saddles from the same search were set against experiments, mostly for small molecules on silicon and metals, r²SCAN+rVV10's energy from the gas was off by 0.38 eV on average (70% of their mean size), and too low in 16. Against seven measured activation energies of eliminations from silanes, halodisilanes and germanes in the gas, r²SCAN+rVV10 with zero-point terms was off by 0.18 eV on average (8%), and missed our mark on the changes between like reactions (0.28 eV off, or about 100% of their mean size). On those molecules ωB97M-V (7%) and CCSD(T) (5%) met our marks. The highest step of one atom's removal didn't predict the measured activation energies of eight whole etches of Si and SiO₂, and missed our mark. Three of those, all by halogens or their atoms, had a stage for which no path to a stable product was found, and the other five were off by 0.8 eV on average (about 80%). RPBE has no dispersion term, so can put a state that dispersion binds, as it does a large adsorbed molecule, far too high. The methods' agreement is therefore also counted without it. A value “on a cluster” is a hybrid's on the slab, corrected to the named method on a cluster that is cut from it, and so isn't independent of that hybrid's."], "members": [{"member": "HF", "r²SCAN+rVV10": -1.17, "CCSD(T) on a cluster": -0.9, "HSE06-D3(BJ)": -1.11, "rev-vdW-DF2": -1.1, "RPBE": -0.6, "ωB97M-V": -0.93}, {"member": "H₂O", "r²SCAN+rVV10": -1.08, "CCSD(T) on a cluster": -0.89, "HSE06-D3(BJ)": -1.01, "rev-vdW-DF2": -1.0, "RPBE": -0.57, "ωB97M-V": -0.92}, {"member": "MeOH", "r²SCAN+rVV10": -1.21, "CCSD(T) on a cluster": -0.93, "HSE06-D3(BJ)": -1.1, "rev-vdW-DF2": -1.12, "RPBE": -0.49, "ωB97M-V": -0.98}, {"member": "NH₃", "note": "Its own record lists a doubt. Its path starts with one bond already parted, for which no saddle was located. In its adsorbed complex a proton is shared or has passed to a base.", "r²SCAN+rVV10": -1.43, "CCSD(T) on a cluster": -1.06, "HSE06-D3(BJ)": -1.32, "rev-vdW-DF2": -1.35, "RPBE": -0.71, "ωB97M-V": -1.15}, {"member": "a group of the surface", "note": "Its own record lists a doubt.", "r²SCAN+rVV10": -0.58, "CCSD(T) on a cluster": -0.44, "HSE06-D3(BJ)": -0.55, "rev-vdW-DF2": -0.55, "RPBE": -0.29, "ωB97M-V": -0.46}, {"member": "none", "r²SCAN+rVV10": -0.58, "CCSD(T) on a cluster": -0.44, "HSE06-D3(BJ)": -0.55, "rev-vdW-DF2": -0.55, "RPBE": -0.29, "ωB97M-V": -0.46}], "agreement": {"margin": 0.03, "all methods but CCSD(T) on a cluster and RPBE": {"on_each_member's_sign": {"agree": 6, "disagree": 0}, "on_each_pair's_order": {"agree": 12, "disagree": 0, "too_close_to_tell": 3}}, "all methods": {"on_each_member's_sign": {"agree": 6, "disagree": 0}, "on_each_pair's_order": {"agree": 11, "disagree": 2, "too_close_to_tell": 2}}, "HSE06-D3(BJ) against r²SCAN+rVV10": {"on_each_member's_sign": {"agree": 6, "disagree": 0}, "on_each_pair's_order": {"agree": 13, "disagree": 0, "too_close_to_tell": 2}, "mean_difference": 0.0683, "mean_absolute_difference_as_percent_of_the_mean_size": 6.8, "mean_absolute_difference_in_changes_between_members_as_percent_of_their_mean_size": 10.4}, "rev-vdW-DF2 against r²SCAN+rVV10": {"on_each_member's_sign": {"agree": 6, "disagree": 0}, "on_each_pair's_order": {"agree": 13, "disagree": 0, "too_close_to_tell": 2}, "mean_difference": 0.0633, "mean_absolute_difference_as_percent_of_the_mean_size": 6.3, "mean_absolute_difference_in_changes_between_members_as_percent_of_their_mean_size": 7.4}, "ωB97M-V against r²SCAN+rVV10": {"on_each_member's_sign": {"agree": 6, "disagree": 0}, "on_each_pair's_order": {"agree": 13, "disagree": 0, "too_close_to_tell": 2}, "mean_difference": 0.192, "mean_absolute_difference_as_percent_of_the_mean_size": 19.0, "mean_absolute_difference_in_changes_between_members_as_percent_of_their_mean_size": 19.7}, "CCSD(T) on a cluster against r²SCAN+rVV10": {"on_each_member's_sign": {"agree": 6, "disagree": 0}, "on_each_pair's_order": {"agree": 12, "disagree": 0, "too_close_to_tell": 3}, "mean_difference": 0.232, "mean_absolute_difference_as_percent_of_the_mean_size": 23.0, "mean_absolute_difference_in_changes_between_members_as_percent_of_their_mean_size": 26.5}, "RPBE against r²SCAN+rVV10": {"on_each_member's_sign": {"agree": 6, "disagree": 0}, "on_each_pair's_order": {"agree": 11, "disagree": 2, "too_close_to_tell": 2}, "mean_difference": 0.517, "mean_absolute_difference_as_percent_of_the_mean_size": 51.2, "mean_absolute_difference_in_changes_between_members_as_percent_of_their_mean_size": 56.2}}}, {"quantity": "the reaction energy, in eV", "methods_and_checks": ["Plane-wave PAW DFT on slabs in the DFT code, with no zero-point terms. A learned potential proposed the structures, r²SCAN+rVV10 converged them, and any other method is a single point on those. Where 17 saddles from the same search were set against experiments, mostly for small molecules on silicon and metals, r²SCAN+rVV10's energy from the gas was off by 0.38 eV on average (70% of their mean size), and too low in 16. Against seven measured activation energies of eliminations from silanes, halodisilanes and germanes in the gas, r²SCAN+rVV10 with zero-point terms was off by 0.18 eV on average (8%), and missed our mark on the changes between like reactions (0.28 eV off, or about 100% of their mean size). On those molecules ωB97M-V (7%) and CCSD(T) (5%) met our marks. The highest step of one atom's removal didn't predict the measured activation energies of eight whole etches of Si and SiO₂, and missed our mark. Three of those, all by halogens or their atoms, had a stage for which no path to a stable product was found, and the other five were off by 0.8 eV on average (about 80%). RPBE has no dispersion term, so can put a state that dispersion binds, as it does a large adsorbed molecule, far too high. The methods' agreement is therefore also counted without it. A value “on a cluster” is a hybrid's on the slab, corrected to the named method on a cluster that is cut from it, and so isn't independent of that hybrid's. A relay comes back unchanged, so it can't change this energy. Any differences here only show which forms of the surface and the product each case's search found."], "members": [{"member": "HF", "r²SCAN+rVV10": -0.12, "CCSD(T) on a cluster": -0.1, "HSE06-D3(BJ)": -0.07, "rev-vdW-DF2": -0.07, "RPBE": -0.2, "ωB97M-V": -0.09}, {"member": "H₂O", "r²SCAN+rVV10": -0.12, "CCSD(T) on a cluster": -0.1, "HSE06-D3(BJ)": -0.07, "rev-vdW-DF2": -0.07, "RPBE": -0.2, "ωB97M-V": -0.09}, {"member": "MeOH", "note": "It's to the lowest product found. The path's own is -0.02 eV in r²SCAN+rVV10.", "r²SCAN+rVV10": -0.12, "CCSD(T) on a cluster": -0.1, "HSE06-D3(BJ)": -0.07, "rev-vdW-DF2": -0.07, "RPBE": -0.2, "ωB97M-V": -0.09}, {"member": "NH₃", "note": "Its own record lists a doubt. In its adsorbed complex a proton is shared or has passed to a base.", "r²SCAN+rVV10": -0.12, "CCSD(T) on a cluster": -0.1, "HSE06-D3(BJ)": -0.07, "rev-vdW-DF2": -0.07, "RPBE": -0.2, "ωB97M-V": -0.09}, {"member": "a group of the surface", "note": "Its own record lists a doubt.", "r²SCAN+rVV10": -0.12, "CCSD(T) on a cluster": -0.1, "HSE06-D3(BJ)": -0.07, "rev-vdW-DF2": -0.07, "RPBE": -0.2, "ωB97M-V": -0.09}, {"member": "none", "note": "It's to the lowest product found. The path's own is -0.02 eV in r²SCAN+rVV10.", "r²SCAN+rVV10": -0.12, "CCSD(T) on a cluster": -0.1, "HSE06-D3(BJ)": -0.07, "rev-vdW-DF2": -0.07, "RPBE": -0.2, "ωB97M-V": -0.09}], "agreement": {"margin": 0.03, "all methods but CCSD(T) on a cluster and RPBE": {"on_each_member's_sign": {"agree": 6, "disagree": 0}, "on_each_pair's_order": {"agree": 0, "disagree": 0, "too_close_to_tell": 15}}, "all methods": {"on_each_member's_sign": {"agree": 6, "disagree": 0}, "on_each_pair's_order": {"agree": 0, "disagree": 0, "too_close_to_tell": 15}}, "HSE06-D3(BJ) against r²SCAN+rVV10": {"on_each_member's_sign": {"agree": 6, "disagree": 0}, "on_each_pair's_order": {"agree": 0, "disagree": 0, "too_close_to_tell": 15}, "mean_difference": 0.05, "mean_absolute_difference_as_percent_of_the_mean_size": 41.7, "mean_absolute_difference_in_changes_between_members_as_percent_of_their_mean_size": null}, "rev-vdW-DF2 against r²SCAN+rVV10": {"on_each_member's_sign": {"agree": 6, "disagree": 0}, "on_each_pair's_order": {"agree": 0, "disagree": 0, "too_close_to_tell": 15}, "mean_difference": 0.05, "mean_absolute_difference_as_percent_of_the_mean_size": 41.7, "mean_absolute_difference_in_changes_between_members_as_percent_of_their_mean_size": null}, "ωB97M-V against r²SCAN+rVV10": {"on_each_member's_sign": {"agree": 6, "disagree": 0}, "on_each_pair's_order": {"agree": 0, "disagree": 0, "too_close_to_tell": 15}, "mean_difference": 0.03, "mean_absolute_difference_as_percent_of_the_mean_size": 25.0, "mean_absolute_difference_in_changes_between_members_as_percent_of_their_mean_size": null}, "CCSD(T) on a cluster against r²SCAN+rVV10": {"on_each_member's_sign": {"agree": 6, "disagree": 0}, "on_each_pair's_order": {"agree": 0, "disagree": 0, "too_close_to_tell": 15}, "mean_difference": 0.02, "mean_absolute_difference_as_percent_of_the_mean_size": 16.7, "mean_absolute_difference_in_changes_between_members_as_percent_of_their_mean_size": null}, "RPBE against r²SCAN+rVV10": {"on_each_member's_sign": {"agree": 6, "disagree": 0}, "on_each_pair's_order": {"agree": 0, "disagree": 0, "too_close_to_tell": 15}, "mean_difference": -0.08, "mean_absolute_difference_as_percent_of_the_mean_size": 66.7, "mean_absolute_difference_in_changes_between_members_as_percent_of_their_mean_size": null}}}]}